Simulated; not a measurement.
{"formula": "CaCrRuP2", "space_group": "I-4m2", "property": "plasma frequency and Fermi velocity", "method": {"name": "r²SCAN", "program": "The DFT code and BoltzTraP2 26.3.1", "known_error": "In our tests on 28 metals, its plasma frequencies missed the measured ones by 13% in the median and were mostly too high, most of all in the magnets Fe and FeSn, at 1.7 and 2.6 times the measured."}, "notes": ["BoltzTraP2 interpolated the bands from 264 irreducible k-points. The sums over the Fermi surface are at 300 K, without spin–orbit coupling. The plasma frequency is Drude's, unscreened. All electrons are taken to have one mean free path λ, which isn't calculated. Correlations that make electrons heavier are left out.", "These are the figures of the magnetic order that is given, and can change much with that order.", "The remaining notes are on the crystal's structure and ground state.", "r²SCAN puts the magnetic metals Cr, Fe and Co too low in energy beside many of their compounds, so one that has been made can seem unstable, most of all where that element is among its competing phases.", "r²SCAN can give a metal moments that are too large, or that the real one lacks, and can choose the wrong order."], "values": {"plasma_frequency_eV": 3.51, "rms_fermi_velocity_1e5_m_per_s": 5.26, "resistivity_times_mean_free_path_1e-16_ohm_m2": 21.6, "lowest_plasma_frequency_eV": 3.49, "highest_plasma_frequency_eV": 3.52, "resistivity_times_mean_free_path_along_best_axis_1e-16_ohm_m2": 21.2, "resistivity_times_mean_free_path_along_worst_axis_1e-16_ohm_m2": 22.4, "spin_polarisation_of_current_percent": 33}, "structure": {"cell": {"a": 3.989, "c": 10.044}, "sites": [["Ca", "2a", 0, 0, 0], ["Cr", "2c", 0, 0.5, 0.25], ["Ru", "2d", 0, 0.5, 0.75], ["P", "4e", 0, 0, 0.3736]], "relaxed_in": "r²SCAN", "starting_structure": "a calculated one from the Alexandria database"}, "ground_state": {"method": "r²SCAN", "program": "dft", "energy_above_hull_meV_per_atom": 9, "magnetic_order": "ferromagnetic"}, "notes_on_the_results": {"notes": ["The plasma frequency is 3.52 eV in the ab plane and 3.49 along c, with a root mean square of 3.51.", "The resistivity times λ is 21.2 × 10⁻¹⁶ Ω m² in the ab plane and 22.4 along c, with a harmonic mean of 21.6.", "The mean plasma frequency is 2.86 eV for the majority spin and 2.03 eV for the minority spin, which add in squares. In these sums the two spins have 0.17 and 0.11 states per eV and atom, with root-mean-square velocities of 5.49 and 4.88 × 10⁵ m/s. With one relaxation time, the current's spin polarisation is 33%, in favour of the majority spin."]}, "run_times": {"this_property": ["r²SCAN single point with band energies (5 atoms, 1,568 k-points, bands at 89 k-points, spin-polarised): 31 s on 4 vCPUs (AMD EPYC).", "r²SCAN single point with band energies, 2 runs (5 atoms, 1,568 k-points, spin-polarised): 16 s (bands at 264 k-points) and 21 s (bands at 320 k-points) on 16 vCPUs (AMD EPYC).", "BoltzTraP2, band interpolation and Boltzmann transport, 2 runs (5 atoms): 6 s (5 bands, 264 irreducible k-points) and 9 s (7 bands, 89 irreducible k-points) on 4 vCPUs (AMD EPYC).", "Together these used 13 vCPU-minutes."]}}